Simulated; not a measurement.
{"formula": "Ca6Pd2N", "space_group": "P2_1/c", "property": "relaxed structure and formation energy", "method": {"name": "r²SCAN", "program": "dft", "known_error": "On alloys and other crystals with few anions or none in our tests, it missed measured formation enthalpies by 0.05 eV per atom and volumes by 1.5% on average. Its competing phases and elements may have used any of our builds. Put on one zero, their energies agreed within 0.13 meV per atom in nine of ten, but about one magnetic run in fifty ended in another state."}, "notes": ["A learned potential took the relaxation's first steps, and DFT finished it. No distortion of lower symmetry was looked for, except any that an order of spins or orbitals brings, so the crystal may be unstable against one.", "The hull is built from a list of measured and predicted phases of these elements, in the same method. Most of those were relaxed by a learned potential and then loosely by DFT, which in a few left the potential's cell as it was.", "In our tests the cohesive energies of 22 transition metals missed by 0.4 eV per atom on average, and a compound carries its elements' errors in proportion.", "The states at the Fermi level are averaged over about 0.1 eV.", "A label such as Ca1 counts that element's sites, in the structure's order.", "The formation energy is relative to fcc Ca, fcc Pd (ferromagnetic in r²SCAN, unlike the real metal; the moments lower that metal by about 10 meV per Pd atom) and N₂ molecules.", "Our list of phases has no other structure of this formula, so none was compared."], "caution": "Some of these results are doubtful; see the notes after them.", "values": {"formation_energy_eV_per_atom": -0.639, "energy_above_hull_meV_per_atom": 22, "cohesive_energy_eV_per_atom": 3.47, "band_gap_eV": 0.0, "states_at_fermi_level_per_eV_per_atom": 0.49, "unenhanced_sommerfeld_coefficient_mJ_per_K2_per_mol_of_atoms": 1.14, "density_g_per_cm3": 3.26, "volume_Å3_per_atom": 26.45, "magnetic_order": "ferromagnetic", "kind_of_order_is_decided_in_this_method": false, "net_moment_μB_per_formula_unit": 0.31, "dimensions_of_bonding": 3, "is_polar": false, "nearest_neighbours_Å": {"Ca–N": 2.39, "Ca–Pd": 2.89}, "neighbours": {"Ca1": "1 N at 2.39 Å and 2 Pd at 2.92 and 3.00 Å", "Ca2": "1 N at 2.46 Å and 3 Pd (1 at 3.05, 1 at 3.15 and 1 at 3.29 Å)", "Ca3": "1 N at 2.40 Å and 3 Pd (1 at 2.89, 1 at 3.11 and 1 at 3.32 Å)", "Pd": "8 Ca at 2.89 to 3.32 Å", "N": "6 Ca (2 at 2.39, 2 at 2.40 and 2 at 2.46 Å) [NCa₆ octahedron]"}, "shortest_distances_of_other_pairs_Å": {"Ca–Ca": 3.36}, "lowest_mixture_of_other_formulas": [{"formula": "Ca7Pd3", "space_group": "Pnma", "share_of_atoms": 0.444, "formation_energy_eV_per_atom": -0.503, "structure_is_by_analogy": true}, {"formula": "Ca2N", "space_group": "R-3m", "share_of_atoms": 0.333, "formation_energy_eV_per_atom": -0.897, "structure_is_from": "the Materials Project"}, {"formula": "Ca3Pd2", "space_group": "R-3", "share_of_atoms": 0.222, "formation_energy_eV_per_atom": -0.621, "structure_is_from": "the Materials Project"}], "energy_above_that_mixture_meV_per_atom": 22}, "structure": {"cell": {"a": 6.696, "b": 7.488, "c": 11.529, "beta": 124.56}, "sites": [["Ca", "4e", 0.126, 0.0341, 0.2386], ["Ca", "4e", 0.2089, 0.71, 0.0565], ["Ca", "4e", 0.3573, 0.1568, 0.0568], ["Pd", "4e", 0.2844, 0.0998, 0.7491], ["N", "2a", 0, 0, 0]], "relaxed_in": "r²SCAN", "before_relaxation": {"source": "a calculated one from the Alexandria database", "space_group": "P2_1/c", "cell": {"a": 6.693, "b": 7.532, "c": 11.591, "beta": 124.25}, "sites": [["Ca", "4e", 0.1261, 0.0327, 0.2384], ["Ca", "4e", 0.2105, 0.7094, 0.0559], ["Ca", "4e", 0.3575, 0.1586, 0.0559], ["Pd", "4e", 0.2858, 0.1, 0.7487], ["N", "2a", 0, 0, 0]]}}, "notes_on_the_results": {"notes": ["The relaxed crystal is itself among the listed phases, one from Alexandria.", "The magnetic order is undecided, since no order with opposed spins was tried. DFT often gives a metal weak moments that the real one lacks, so this one's may not be real."]}, "run_times": {"relaxation_and_ground_state": ["The learned potential PET-MAD, first guess at the structure, which DFT may not use (18 atoms): 15 s on 4 vCPUs (Intel Xeon).", "r²SCAN single point (18 atoms, 24 k-points, spin-polarised): 68 s on 4 vCPUs (AMD EPYC).", "r²SCAN single point, 4 runs (18 atoms): from 9 s (72 k-points, light settings) to 2.0 min (200 k-points, spin-polarised) on 16 vCPUs (AMD EPYC), summing to 3.1 min.", "r²SCAN relaxation (18 atoms, 90 k-points, spin-polarised, 5 steps): 66 s on 16 vCPUs (AMD EPYC).", "r²SCAN single point with band energies (18 atoms, 200 k-points, bands at 162 k-points, spin-polarised): 2.8 min on 16 vCPUs (AMD EPYC).", "Together these used 1.9 vCPU-hours."]}}